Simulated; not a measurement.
{"formula": "KMnCr2O8", "space_group": "P-1", "property": "magnetic ordering temperature, exchange couplings and magnons", "method": {"name": "r²SCAN+U (U = 1.7 eV on Mn and 1 eV on Cr) fit to collinear orders' energies, with a classical Monte Carlo", "program": "The DFT code and UppASD 6.0.2", "known_error": "On oxides and fluorides with a U it was mostly too low, and came within a quarter of the measured ordering temperature for 7 of 9 in our first test but only 1 of 11 in a second, where it gave 0.1 to 2 times the measured one, and it was far too high for a ferromagnetic iodide."}, "notes": ["These values belong to the calculated collinear order, which may well not be the real one, and another order would have others.", "The couplings are from the energies of collinear orders, with the relaxed crystal held. 14 runs were made, in cells of up to 24 atoms. The k-meshes have 30 to 36 points.", "They are fitted to E = −Σ J e·e over pairs of unit vectors, so a positive J favours parallel spins. There are 7 couplings, out to 9.3 Å, which take in those of longer bonds. The fit has no separate term for 2 bonds within that reach, the shortest at 8.42 Å, so their couplings are either missing or taken in by others. They have as many terms as there are energies, so nothing tests the fit.", "The model leaves out anisotropy, which can hold a collinear order against a small gain.", "The Curie–Weiss temperature is much rougher than an ordering temperature, and can have the wrong sign where couplings compete.", "A coupling's neighbours are the number of such pairs that an atom of its first site has, on average.", "With the same couplings, quantum spins S would have mean-field and Curie–Weiss temperatures (S + 1)/S times as large as these classical ones.", "With a U the couplings and magnons may still be too strong. Classical spins order too low, which can hide that in the temperature.", "The remaining notes are on the crystal's structure and ground state.", "In our tests on oxides, the gap in r²SCAN with a U missed measured ones by 0.5 eV on average, and was about as often too wide as too narrow.", "r²SCAN+U can choose the wrong magnetic order, or give one to a crystal that really has none."], "caution": "Some of these results are doubtful; see the notes after them.", "structure": {"cell": {"a": 4.98, "b": 5.098, "c": 7.724, "alpha": 83.36, "beta": 85.94, "gamma": 66.71}, "sites": [["K", "1a", 0, 0, 0], ["Mn", "1b", 0, 0, 0.5], ["Cr", "2i", 0.3846, 0.3702, 0.2934], ["O", "2i", 0.2486, 0.7928, 0.6883], ["O", "2i", 0.2224, 0.2311, 0.4499], ["O", "2i", 0.2746, 0.713, 0.3138], ["O", "2i", 0.3046, 0.3291, 0.1048]], "relaxed_in": "r²SCAN+U (U = 1.7 eV on Mn and 1 eV on Cr)", "starting_structure": "a calculated one from the Open Quantum Materials Database"}, "values": {"neel_temperature_K": null, "mean_field_temperature_K": 45, "curie_weiss_temperature_K": -49, "model_keeps_the_order": false, "magnon_bandwidth_meV": null, "mean_spins_with_what_they_induce_μB": {"Mn": 4.0}, "chief_couplings": [{"pair": "Mn–Mn", "distance_Å": 4.98, "neighbours": 2, "spins": "opposed", "J_meV": -0.3}, {"pair": "Mn–Mn", "distance_Å": 5.1, "neighbours": 2, "spins": "opposed", "J_meV": -5.75}, {"pair": "Mn–Mn", "distance_Å": 5.54, "neighbours": 2, "spins": "parallel", "J_meV": -0.3}, {"pair": "Mn–Mn", "distance_Å": 7.72, "neighbours": 2, "spins": "parallel", "J_meV": -0.01}, {"pair": "Mn–Mn", "distance_Å": 8.75, "neighbours": 2, "spins": "opposed", "J_meV": 0.0}, {"pair": "Mn–Mn", "distance_Å": 8.89, "neighbours": 2, "spins": "opposed", "J_meV": 0.01}, {"pair": "Mn–Mn", "distance_Å": 9.31, "neighbours": 2, "spins": "parallel", "J_meV": 0.02}]}, "ground_state": {"method": "r²SCAN+U", "program": "dft", "energy_above_hull_meV_per_atom": 13, "magnetic_order": "antiferromagnetic"}, "notes_on_the_results": {"notes": ["All of one atom's couplings add up to: Mn +11.5 meV. In such a sum each counts as positive where it favours this order. In the model, parallel spins lie 12 meV per spin above this order, with the structure held.", "Cooled in UppASD, the model ends in a spiral or canted state, 0.03 meV per spin below this order. That gain is 0.5% of the cooled state's energy. In that state the Mn–Mn pairs at 4.98 Å that are opposed in this order have a mean cosine of +0.27, and the Mn–Mn pairs at 5.54 Å that are parallel in this order have a mean cosine of −0.31.", "In a classical Monte Carlo (UppASD) the cooled state orders at 4.1 K, against 45 K in mean field. Since that state isn't the collinear order that was calculated, only the mean-field figure, which is nearly the same for both, is given as a value. In two directions or three the order has next to no stiffness against a slow twist, since its couplings are weak there, or cancel. The Monte Carlo's figure then rests on what little holds the order together, and on the shape of the sample that was simulated, so it isn't given as a value. Whether and where the real crystal orders would also depend on quantum fluctuations and on the anisotropy, which is left out."]}, "run_times": {"this_property": ["r²SCAN+U single point, 14 runs (24 atoms, spin-polarised): from 7 s to 27 s (both of those: 36 k-points) on 16 vCPUs, summing to 3.8 min.", "UppASD, classical Heisenberg Monte Carlo temperature scan with the model's ground state (2 spins and 14 couplings per cell, supercells of some thousands of spins): 89 s on 16 vCPUs (Intel Xeon).", "Together these used 85 vCPU-minutes."]}}